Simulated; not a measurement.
{"formula": "KAl3(SO4)2(OH)6", "space_group": "R-3m", "property": "the elastic constants, and the bulk, shear and Young's moduli", "method": {"name": "small strains, starting from the crystal as relaxed in r²SCAN+D3", "program": "our DFT code", "run_in": "r²SCAN+D3", "as_run": ["Our DFT code strained the relaxed crystal, in r²SCAN+D3."], "by_quantity": ["bulk modulus: r²SCAN+D3, Hill's mean"], "in_general": "The cell is strained slightly along each independent direction, its atoms are relaxed, and the elastic constants are read from the stresses, in the ground state's own method and magnetic order. The moduli are Hill's means for a dense polycrystal at 0 K. They say how a perfect crystal gives at first, and nothing of when it yields or breaks. Our DFT code, VASP or ABINIT gives the forces and stresses, and our own scripts fit the constants to them. Outside our DFT code they also relax the atoms, and they correct VASP's stress for its cutoff."}, "notes": ["Our DFT code strained the relaxed crystal, in r²SCAN+D3."], "structure": {"cell": {"a": 6.972, "c": 17.015}, "sites": [["K", "3a", 0, 0, 0], ["Al", "9d", 0.5, 0, 0.5], ["H", "18h", 0.1364, 0.8636, 0.5535], ["S", "6c", 0, 0, 0.3052], ["O", "6c", 0, 0, 0.391], ["O", "18h", 0.1156, 0.8844, 0.7245], ["O", "18h", 0.1262, 0.8738, 0.1402]], "relaxed_in": "r²SCAN+D3", "starting_structure": "a measured one from the Crystallography Open Database"}, "values": {"bulk_modulus_in_GPa": 70, "shear_modulus_in_GPa": 57, "Young's_modulus_in_GPa": 134}, "notes_on_the_results": {"notes": ["Elastic constants in GPa (atoms relaxed under strains of about 1%, x along a and y in the plane of a and b): C₁₁ = 202, C₁₂ = 52.9, C₁₃ = 30.0, C₃₃ = 78.0, C₄₄ = 50.4, C₁₄ = 5.4.", "A polycrystal, by Hill's mean: bulk modulus 70.3 GPa, shear modulus 56.7 GPa, Young's modulus 134 GPa, Poisson's ratio 0.18."]}, "run_times": {"this_calculation": ["Our DFT code, r²SCAN+D3 relaxation in a fixed cell for the elastic constants, 5 runs (26 atoms, 108 k-points): from 7 s (2 steps) to 37 s (6 steps) on 16 vCPUs, summing to 84 s."]}}